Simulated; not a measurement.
{"formula": "ZrHTeBr", "space_group": "R3m", "property": "relaxed structure and formation energy", "method": {"name": "r²SCAN+rVV10", "program": "dft", "known_error": "On layered crystals in our tests, it missed measured formation enthalpies by 0.08 eV per atom and volumes by 1.9% on average. Its competing phases and elements may have used any of our builds. Put on one zero, their energies agreed within 0.13 meV per atom in nine of ten, but about one magnetic run in fifty ended in another state."}, "notes": ["A learned potential took the relaxation's first steps, and DFT finished it. No distortion of lower symmetry was looked for, except any that an order of spins or orbitals brings, so the crystal may be unstable against one.", "The values with spin–orbit coupling rest on a further run, with no atom moved. All the others leave it out.", "The hull is built from a list of measured and predicted phases of these elements, in the same method. Most of those were relaxed by a learned potential and then loosely by DFT, which in a few left the potential's cell as it was.", "In our tests the cohesive energies of 22 transition metals missed by 0.4 eV per atom on average, and a compound carries its elements' errors in proportion.", "The formation energy leaves out zero-point energy, which matters with so much hydrogen.", "Our list of phases has no other structure of this formula, so none was compared.", "The gap in r²SCAN+rVV10 is typically 20 to 30% too narrow, by our tests.", "With spin–orbit coupling a gap in r²SCAN+rVV10 is usually too narrow, so it needn't be nearer the real one than the gap without."], "values": {"formation_energy_eV_per_atom": -1.137, "energy_above_hull_meV_per_atom": 0, "cohesive_energy_eV_per_atom": 4.21, "band_gap_eV": 1.62, "gap_is_direct": false, "least_direct_gap_eV": 2.04, "density_g_per_cm3": 5.87, "volume_Å3_per_atom": 21.2, "magnetic_order": "none", "formation_energy_with_spin_orbit_eV_per_atom": -1.133, "band_gap_with_spin_orbit_eV": 1.43, "least_direct_gap_with_spin_orbit_eV": 1.88, "dimensions_of_bonding": 2, "is_polar": true, "nearest_neighbours_Å": {"Zr–H": 2.12, "H–Br": 2.83, "Zr–Te": 2.89}, "neighbours": {"Zr": "3 H at 2.12 Å, 3 Br at 2.84 Å and 3 Te at 2.89 Å", "H": "3 Zr at 2.12 Å", "Te": "3 Zr at 2.89 Å", "Br": "3 H at 2.83 Å and 3 Zr at 2.84 Å"}, "shortest_distances_of_other_pairs_Å": {"Zr–Zr": 3.68}, "lowest_mixture_of_other_formulas": [{"formula": "ZrH2Te", "space_group": "R3m", "share_of_atoms": 0.5, "formation_energy_eV_per_atom": -0.709, "structure_is_from": "Alexandria"}, {"formula": "ZrBr4", "space_group": "P2/c", "share_of_atoms": 0.312, "formation_energy_eV_per_atom": -1.582, "structure_is_by_analogy": true}, {"formula": "ZrTe2", "space_group": "P-3m1", "share_of_atoms": 0.188, "formation_energy_eV_per_atom": -1.057, "structure_is_from": "the Materials Project"}], "energy_above_that_mixture_meV_per_atom": -90}, "structure": {"cell": {"a": 3.676, "c": 21.736}, "sites": [["Zr", "3a", 0, 0, 0], ["H", "3a", 0, 0, 0.3329], ["Te", "3a", 0, 0, 0.7572], ["Br", "3a", 0, 0, 0.5802]], "relaxed_in": "r²SCAN+rVV10", "before_relaxation": {"source": "a calculated one from the Alexandria database", "space_group": "R3m", "cell": {"a": 3.695, "c": 22.925}, "sites": [["Zr", "3a", 0, 0, 0], ["H", "3a", 0, 0, 0.3339], ["Te", "3a", 0, 0, 0.7531], ["Br", "3a", 0, 0, 0.5842]]}}, "notes_on_the_results": {"notes": ["Through its 3 H, 3 Te and 3 Br, Zr shares faces with 6 Zr.", "The strongest bonds, judged by their lengths, form layers, and the shortest contact between those is Te–Br at 4.01 Å.", "The formation energy is relative to ω-Zr (lower in r²SCAN+rVV10 than its usual form), H₂ molecules, trigonal Te and solid Br₂.", "No moments survive from a start with parallel spins.", "The band gap is indirect, from a point near k = (0.05, 0.05, 1.5) to a point near k = (0.15, 0.15, 0). The least direct gap lies at a point near k = (0.01, 0.2, 0.12). Here k is in the reciprocal axes of the conventional cell."]}, "run_times": {"relaxation_and_ground_state": ["The learned potential PET-MAD, first guess at the structure, which DFT may not use (4 atoms): 11 s on 4 vCPUs (AMD EPYC).", "r²SCAN+rVV10 single point, 2 runs (4 atoms): 5 s (81 k-points) and 9 s (100 k-points, spin-polarised) on 4 vCPUs (AMD EPYC).", "r²SCAN+rVV10 relaxation, 2 runs (4 atoms): 6 s (100 k-points, 7 steps) and 14 s (500 k-points, 5 steps) on 4 vCPUs (AMD EPYC).", "r²SCAN+rVV10 single point with band energies, 4 runs (4 atoms, 108 k-points): from 4 s (bands at 19 k-points) to 8 s (bands at 96 k-points) on 4 vCPUs (AMD EPYC), summing to 23 s.", "r²SCAN+rVV10+SOC single point with band energies (4 atoms, 81 k-points, bands at 13 k-points): 8 s on 4 vCPUs (AMD EPYC).", "r²SCAN+rVV10+SOC single point with band energies (4 atoms, 81 k-points, with a search for the band edges over many further k-points): 9 s on 16 vCPUs (AMD EPYC).", "Together these used 7.5 vCPU-minutes."]}}